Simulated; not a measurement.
{"formula": "Y2Cu3AgGa4", "space_group": "P-4m2", "property": "orbital make-up of the electronic states", "method": {"name": "r²SCAN, with Löwdin's projections of the states", "program": "our DFT code", "known_error": "In our tests on 61 crystals, our DFT code and VASP agreed within 0.05 eV on a centre and 1 point on a share nine times in ten, but another choice of orbitals often changes a share by 10 to 60% of itself, and typically moves a centre by 0.1 eV, or by 0.3 for an early metal's d and 0.7 for a metal's p."}, "notes": ["Our DFT code projects the states on free atoms' orbitals, made orthogonal by Löwdin's method, and our own script averages over energy, so counts and shares are approximate.", "A shell's centre is the mean energy of the middle 80% of its filled states, over all its element's atoms, and its marks are the means around their 10% and 90% points. Its count includes its share of the bonds, so a formally empty shell has one too.", "Energies are from the Fermi level, and states are counted down to −12 eV, or −17 for Y 4d, Ga 4s and Ga 4p. A shell may have gaps between its marks, so its centre is a mean and needn't be a level. Weight in a distant band can pull a mark far out, and the centre too.", "Densities of states are of both spins, and are converged to about 5%, except beside narrow peaks and in dips. Those at the Fermi level are averaged over about 0.1 eV, so beside a steep edge they take in its tail.", "The rest of the states lies in shells that aren't named, such as most elements' outer s, or in no orbital, as between the atoms. Most metals' empty p shells aren't projected on, so their neighbours' counts and shares take in part of that weight.", "The d shell of Y is wide enough to take in part of the neighbours' states, so its weight in the filled states and at the Fermi level can be too high."], "values": {"filled_shells": {"Y 4d": {"electrons_per_atom": 2.1, "centre_eV": -2.26, "lower_mark_eV": -6.8, "upper_mark_eV": -0.3}, "Cu 3d": {"electrons_per_atom": 9.7, "centre_eV": -3.41, "lower_mark_eV": -4.2, "upper_mark_eV": -2.5}, "Ag 4d": {"electrons_per_atom": 9.7, "centre_eV": -5.49, "lower_mark_eV": -6.4, "upper_mark_eV": -4.1}, "Ga 4s": {"electrons_per_atom": 1.2, "centre_eV": -6.68, "lower_mark_eV": -9.1, "upper_mark_eV": -2.1}, "Ga 4p": {"electrons_per_atom": 2.6, "centre_eV": -2.81, "lower_mark_eV": -6.7, "upper_mark_eV": -0.5}}, "states_at_the_fermi_level_per_eV_per_atom": 0.44, "mean_states_per_eV_per_atom_in_ranges_from_the_fermi_level": {"−1.5 to 0 eV": 0.51, "−0.3 to 0 eV": 0.48, "0 to 0.3 eV": 0.43, "0 to 1.5 eV": 0.32}, "shares_at_the_fermi_level_percent": {"Ga 4p": 40, "Y 4d": 37, "Cu 3d": 9, "Ga 4s": 4, "Ag 4d": 2, "the rest": 7}, "states_at_the_fermi_level_per_eV_per_atom_of_its_element": {"Y 4d": 0.82, "Cu 3d": 0.13, "Ag 4d": 0.091, "Ga 4s": 0.045, "Ga 4p": 0.44}}, "structure": {"cell": {"a": 4.12, "c": 10.271}, "sites": [["Y", "2g", 0, 0.5, 0.2569], ["Cu", "1a", 0, 0, 0], ["Cu", "2g", 0, 0.5, 0.6283], ["Ag", "1b", 0.5, 0.5, 0], ["Ga", "1c", 0.5, 0.5, 0.5], ["Ga", "1d", 0, 0, 0.5], ["Ga", "2g", 0, 0.5, 0.8571]], "relaxed_in": "r²SCAN", "starting_structure": "a calculated one from the Alexandria database"}, "ground_state": {"method": "r²SCAN", "program": "our DFT code", "energy_above_hull_meV_per_atom": 27, "magnetic_order": "none"}, "notes_on_the_results": {"notes": ["Within 1.5 eV of the Fermi level the density of states, per eV and atom and averaged over about 0.1 eV, is highest (0.57) at −0.95 eV. Within 1.5 eV of the Fermi level it is lowest (0.21) at +1.35 eV."]}, "run_times": {"this_property": ["Our DFT code, r²SCAN single point with density of states (10 atoms, 324 k-points, 1,792-point k-mesh for the density of states): 36 s on 16 vCPUs (AMD EPYC)."]}}